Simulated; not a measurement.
{"formula": "Lu5Ir2", "space_group": "C2/c", "property": "orbital make-up of the electronic states", "method": {"name": "r²SCAN, with Löwdin's projections of the states", "program": "our DFT code", "known_error": "In our tests on 61 crystals, our DFT code and VASP agreed within 0.05 eV on a centre and 1 point on a share nine times in ten, but another choice of orbitals often changes a share by 10 to 60% of itself, and typically moves a centre by 0.1 eV, or by 0.3 for an early metal's d and 0.7 for a metal's p."}, "notes": ["Our DFT code projects the states on free atoms' orbitals, made orthogonal by Löwdin's method, and our own script averages over energy, so counts and shares are approximate.", "A shell's centre is the mean energy of the middle 80% of its filled states, over all its element's atoms, and its marks are the means around their 10% and 90% points. Its count includes its share of the bonds, so a formally empty shell has one too.", "Energies are from the Fermi level, and states are counted down to −12 eV, or −17 for Lu 5d. A shell may have gaps between its marks, so its centre is a mean and needn't be a level. Weight in a distant band can pull a mark far out, and the centre too.", "Densities of states are of both spins, and are converged to about 5%, except beside narrow peaks and in dips. Those at the Fermi level are averaged over about 0.1 eV, so beside a steep edge they take in its tail.", "The rest of the states lies in shells that aren't named, such as most elements' outer s, or in no orbital, as between the atoms. Most metals' empty p shells aren't projected on, so their neighbours' counts and shares take in part of that weight.", "The d shell of Lu is wide enough to take in part of the neighbours' states, so its weight in the filled states and at the Fermi level can be too high.", "r²SCAN puts Lu's filled 4f levels too high, so their centre is too shallow.", "These states are calculated without spin–orbit coupling, which would split Ir 5d and Lu 4f."], "structure": {"cell": {"a": 15.126, "b": 6.372, "c": 7.064, "beta": 97.03}, "sites": [["Lu", "4e", 0, 0.0706, 0.25], ["Lu", "8f", 0.0908, 0.3773, 0.9201], ["Lu", "8f", 0.2212, 0.0646, 0.3186], ["Ir", "8f", 0.1087, 0.2195, 0.5715]], "relaxed_in": "r²SCAN", "starting_structure": "a measured one from the Crystallography Open Database"}, "values": {"filled_shells": {"Lu 5d": {"electrons_per_atom": 2.0, "centre_eV": -2.29, "lower_mark_eV": -4.2, "upper_mark_eV": -0.3}, "Lu 4f": {"electrons_per_atom": 14.0, "centre_eV": -5.03, "lower_mark_eV": -5.2, "upper_mark_eV": -4.8}, "Ir 5d": {"electrons_per_atom": 8.1, "centre_eV": -3.02, "lower_mark_eV": -3.9, "upper_mark_eV": -2.1}}, "states_at_the_fermi_level_per_eV_per_atom": 0.74, "mean_states_per_eV_per_atom_in_ranges_from_the_fermi_level": {"−1.5 to 0 eV": 0.5, "−0.3 to 0 eV": 0.67, "0 to 0.3 eV": 0.9, "0 to 1.5 eV": 0.84}, "shares_at_the_fermi_level_percent": {"Lu 5d": 76, "Ir 5d": 6, "the rest": 17}, "states_at_the_fermi_level_per_eV_per_atom_of_its_element": {"Lu 5d": 0.8, "Lu 4f": 0.003, "Ir 5d": 0.16}}, "ground_state": {"method": "r²SCAN", "program": "our DFT code", "energy_above_hull_meV_per_atom": 0, "magnetic_order": "none"}, "notes_on_the_results": {"notes": ["Within 1.5 eV of the Fermi level the density of states, per eV and atom and averaged over about 0.1 eV, is highest (1.15) at the upper end of that range. Within 1.5 eV of the Fermi level it is lowest (0.27) at −1.05 eV."]}, "run_times": {"this_property": ["Our DFT code, r²SCAN single point with density of states (14 atoms, 180 k-points, 1,210-point k-mesh for the density of states): 2.8 min on 16 vCPUs (AMD EPYC)."]}}